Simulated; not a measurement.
{"step": "SiI3CH3* → CH3* + SiI3*", "face": "Ti₅Si₃(0001)", "about": "Part of a network of reactions for the thermal atomic layer deposition of Ti5Si3 on itself. The slab was cut from the crystal at rev-vdW-DF2's lattice (a = 7.444, c = 5.105 Å), and is 7.7 Å thick, with its lowest 53% of atoms held and Si and Ti outermost. In rev-vdW-DF2 it had the lowest surface energy of 13 endings of 3 low-index faces that aren't polar, each in its smallest cell, at chemical potentials midway between those of the film's equilibria with its two neighbouring solids. It's a magnet in rev-vdW-DF2, with up to 0.3 μB on an atom, and the learned potentials that proposed its structures take no spin. In rev-vdW-DF2's tests of this slab with Cl, CO and an adatom, a finer k-mesh than the energies' moved an energy of adsorption by up to 0.005 eV (0.2%), and more held layers by 0.08 eV (3.8%), where the percentages are of those energies' mean size. The moments lie in the slab's held underside, and the calculated crystal has none. They vary by a few μB a cell with the method and the k-mesh, at little cost in energy. r²SCAN+rVV10 would make the clean slab a stronger magnet, and 10 meV an atom lower than without spin, but that state isn't used.", "method": "Plane-wave PAW DFT in our DFT code. rev-vdW-DF2 made the structures and vibrations, from starts that learned potentials proposed, and r²SCAN+rVV10, optB88-vdW and RPBE are single points on those structures. optB88-vdW is close kin to rev-vdW-DF2, so their agreement shows little, and RPBE has no dispersion, so it binds large fragments too weakly. A star marks what is adsorbed. Each fragment is alone in its cell on a clean face, where a film that grows is crowded and rough. Energies are electronic, with no zero-point energy unless they say so. The slab is Ti54Si36, with its lowest 48 atoms held, in a cell of 1.44 nm² by 27.5 Å, with a dipole correction. Its k-mesh is 2×2 shifted for structures and 3×3 shifted for energies, which are extrapolated from a Gaussian smearing of 0.2 eV. Each energy had a search for lower electronic states. rev-vdW-DF2's also tested for a magnet, and the other methods have spin only where it found one. Wavenumbers are with the slab held still, so by the reduced mass the stretch of a bond to one of its atoms is too low, by up to about half where that atom is much the lighter. Reactants and products are each at their lowest found, and apart, from runs that aren't among those timed here. For a metal complex that any cycle doses, a whole silane, H2, O2, O3 and N2O, that is only among the forms in which it lands from the gas. Free molecules and solids were relaxed in rev-vdW-DF2 too, in cells and meshes of their own, and each method has one cutoff for them and the slab. Atoms count as bonded within 1.22 times the sum of their covalent radii plus 0.1 Å, and hollows of different stacking aren't told apart.", "search": "The learned potential PET-MAD began 36 scans and 80 guesses with the bonds half made, and refined the lowest. Another learned potential climbed from 32 copies of the lowest tops. DFT tried 4 of the lowest paths, and a lower one may exist. Moves between sites and conformers are taken to be faster than the step. One calculator jumped between all these structures, which is the likely cause of any warning on its trajectory's energy.", "known_errors": ["Against 15 barriers of small molecules on Ru, Rh, Ir and NiAl, derived from measurements (three are those of functionals that match molecular beams, one of them RPBE), the mean absolute error was 0.41 eV (46% of the mean size) in rev-vdW-DF2, 0.50 (55%) in r²SCAN+rVV10, 0.35 (39%) in optB88-vdW and 0.16 (18%) in RPBE. On average rev-vdW-DF2 put the 7 from the gas 0.56 eV (77%) too low, the 5 splittings on the surface 0.29 eV (31%) too low and the 3 recombinations 0.28 eV (22%) too high. In rev-vdW-DF2, 29 differences between them of over 0.2 eV (0.87 on average) were 58% off, and 86% had the right sign. So rev-vdW-DF2 missed our pass mark (0.2 eV and 25%, with differences under 50% off and 85% right in sign). RPBE met it. Trends between faces are barely tested. No measured case had a halogen, a precursor or a large ligand, or was on Mo or a silicide.", "A random 162 steps were searched again on PET-MAD alone, about three times as hard and from another seed. In rev-vdW-DF2 its top was over 0.1 eV lower (about 14% of a typical barrier) in 24, and that much higher in 11. Only 10 of the lower ones were converged saddles that lead to the products, and those were at most 0.5 eV lower.", "As a test of the program alone, VASP made r²SCAN+rVV10 single points on the same structures for 1099 steps of smaller fragments without spin. Its barriers differed from our DFT code's by a mean 0.004 eV (0.6% of their mean size), and by at most 0.03."], "outcome": "On the lowest proposed path DFT couldn't converge this step's saddle, so the barrier is only an estimate, which may be too high or too low. The top is no stationary point: DFT relaxed it with its reacting coordinates held where PET-MAD's path was highest, and with springs on any other bond within the adsorbate that was about to part. Its distances from the slab were held too, as a first relaxation slid away from that point or was otherwise unsound. ", "reaction_energy_eV": {"rev-vdW-DF2": -2.53, "r²SCAN+rVV10": -2.62, "optB88-vdW": -2.37, "RPBE": -2.01, "range": "0.61 eV, 26% of their mean size (0.25 eV without RPBE)", "signs": "agree"}, "in_rev-vdW-DF2": {"apart": {"SiI3CH3*": "I to 1 Ti (×3)", "CH3*": "C to 3 Ti", "SiI3*": "I to 1 Ti (×3); Si to 3 Ti"}, "at_the_top": {"bonds_to_the_slab_Å": {"C1–Ti(s)": [2.19], "Si5–Si(s)": [2.74], "Si5–Ti(s)": [2.76, 2.79], "I6–Ti(s)": [2.86], "I7–Ti(s)": [2.83], "I8–Ti(s)": [2.72]}, "own_bonds_Å": {"C1–H2": 1.12, "C1–H3": 1.1, "C1–H4": 1.1, "Si5–I6": 2.75, "Si5–I7": 3.01, "Si5–I8": 3.0}, "bader_charge_e": -1.45, "bader_charges_e": {"C1": -0.51, "H2": 0.0, "H3": 0.02, "H4": 0.03, "Si5": 0.26, "I6": -0.39, "I7": -0.42, "I8": -0.44}, "work_function_eV": {"clean": 4.54, "with_it": 4.88}, "d_band_centre_of_the_bonded_atoms_when_clean_eV": 0.95, "moment_of_the_cell_μB": {"clean": 2.07, "with_it": 1.1}, "largest_move_of_a_slab_atom_Å": 0.35, "wavenumbers_cm-1": "246i 61i 26 30 37 44 55 62 82 98 110 137 172 204 245 313 456 558 1108 1309 1373 2768 2970 3027", "structure_Å": "C1 0.00 0.00 2.20; H2 0.89 -0.46 1.71; H3 -0.70 -0.79 2.50; H4 0.39 0.51 3.09; Si5 -1.46 2.06 2.18; I6 -2.67 4.50 2.60; I7 -3.98 0.51 2.70; I8 1.13 3.47 2.73; Ti(s) -0.23 0.69 0.13; Ti(s) -1.95 3.68 -0.04; Si(s) -2.75 1.26 -0.10; Ti(s) -4.98 -0.03 0.11; Ti(s) 1.24 3.56 0.02"}}, "notes": ["SiI3CH3* is taken as it lands from the gas, with no full bond from its Si to the slab. A form with one may be much lower, and may be the one in which it lands on another face.", "Past the top further bonds part, to give CH3* + 3 I* + Si*, so the path doesn't end at the equation's products, and any backward rate follows only from detailed balance."], "doubts": ["Some of these results are doubtful; see the notes after them."], "notes_on_the_results": {"doubts": ["SiI3CH3* has no spin in r²SCAN+rVV10, which would make the slab a stronger magnet. Its energy includes rev-vdW-DF2's change with spin less the clean slab's, of 0.00 eV.", "SiI3CH3* had the program's warning on its electronic state: unconfirmed state.", "CH3* has no spin in r²SCAN+rVV10, which would make the slab a stronger magnet. Its energy includes rev-vdW-DF2's change with spin less the clean slab's, of -0.03 eV.", "CH3* had the program's warning on its electronic state: unconfirmed state.", "SiI3* has no spin in r²SCAN+rVV10, which would make the slab a stronger magnet. Its energy includes rev-vdW-DF2's change with spin less the clean slab's, of -0.01 eV.", "SiI3* had the program's warning on its electronic state: unconfirmed state.", "The top has no spin in r²SCAN+rVV10, which would make the slab a stronger magnet. Its energy includes rev-vdW-DF2's change with spin less the clean slab's, of 0.00 eV.", "The top had the program's warning on its electronic state: unconfirmed state.", "On PET-MAD the molecule broke as it landed in 59 of 112 tries, so it probably also has a faster way to split than this one."]}, "run_times": ["a search for a fragment's poses with the learned potential PET-MAD (98 atoms): 1,899 s on 16 vCPUs (Intel Xeon).", "a search for a step's saddles with the learned potential PET-MAD (98 atoms): 5,267 s on 16 vCPUs (AMD EPYC).", "rev-vdW-DF2 search for a saddle and its ends in our DFT code, with the learned potential PET-MAD choosing the steps, 3 runs (98 atoms): 1,776 to 38,013 s each on 16 vCPUs (AMD EPYC, Intel Xeon).", "rev-vdW-DF2 relaxation of a slab in our DFT code (90 atoms): 360 s on 16 vCPUs (AMD EPYC).", "rev-vdW-DF2 single point on a slab in our DFT code, with a search for lower electronic states, 5 runs (90 to 98 atoms): 103 to 4,967 s each on 16 vCPUs (AMD EPYC, Intel Xeon).", "r²SCAN+rVV10 single point on a slab in our DFT code, with a search for lower electronic states, 2 runs (90 to 98 atoms): 168 to 250 s each on 16 vCPUs (AMD EPYC).", "optB88-vdW single point on a slab in our DFT code, with a search for lower electronic states, 2 runs (90 to 98 atoms): 2,009 to 2,312 s each on 16 vCPUs (Intel Xeon).", "RPBE single point on a slab in our DFT code, with a search for lower electronic states, 2 runs (90 to 98 atoms): 973 to 1,730 s each on 16 vCPUs (AMD EPYC, Intel Xeon).", "searches for saddles and their ends with a learned potential, and not DFT (98 atoms): 37 s on one shared H100.", "rev-vdW-DF2 relaxation of a held top in our DFT code, with the learned potential PET-MAD choosing the steps (98 atoms): 310 s on 16 vCPUs (AMD EPYC).", "rev-vdW-DF2 force constants of an adsorbate by finite differences in our DFT code, 2 runs (98 atoms): 1,015 to 1,490 s each on 16 vCPUs (AMD EPYC, Intel Xeon)."]}